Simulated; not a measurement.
{"material": "amorphous Pr₀.₉Hf₀.₁O₁.₅₅ on InGaAs₂", "family": "amorphous insulators on silicon, germanium and other cubic channels", "design": {"channel": "InGaAs2", "host": "Pr", "guest": "Hf", "share": 0.1, "nitrogen": 0}, "what": "one periodic stack of amorphous Pr₀.₉Hf₀.₁O₁.₅₅ and InGaAs₂(001), with two interfaces", "formula": "Ga24Hf5In24Pr46As40O91", "method": "A stack is periodic, with two abrupt interfaces on InGaAs₂(001), and has no native oxide, interlayer, hydrogen or fixed charge. Both of the channel's faces end in Ga and In. The insulator has just enough extra anions to take the electrons of the faces' cut bonds. The channel is an unstrained, ordered cell of eight atoms, and not a random alloy. The insulator was melted and quenched between the faces by the learned potential PET-MAD, with every mass set to 25 u, under restraints that keep the channel whole, its back bonds free of anions, the anions apart and the film unpolarised. Then r²SCAN relaxed it for up to about eight steps at one k-point, with the channel's inner planes held, and lined up the two sides by the potentials at their atoms. The insulator's edges are medians over 6 cells of the glass alone, which PET-MAD quenched and r²SCAN relaxed. They are from PBE0 with 1/ε∞ of exact exchange, in one snapshot of PET-MAD's zero-point and 300 K vibrations. The channel's edges are HSE06's at r²SCAN's lattice, with the valence edge raised as spin–orbit coupling raises r²SCAN's. The code is our DFT code, but for the channel's lattice and spin–orbit shift and the glass's ε∞, which are VASP's.", "check_against_measurements": {"summary": "This method failed its check, against internal photoemission from one group on 12 channels and photoemission from seven groups on silicon. Between channels, a change in the insulator's conduction edge over the channel's valence edge was 0.68 eV off (root mean square), where 0.5 was allowed and predicting no change gives 0.70. A change of insulator was 0.69 eV off for electrons, against 0.64, and 0.87 for holes, against 0.92. Without silica, both were about twice as far off as predicting no change. Against internal photoemission, the conduction edges of insulators other than silica lay 0.5 eV too low on silicon, on average, and 0.5 eV too high on germanium. Barriers for holes were 0.7 eV too high on average, and Al₂O₃'s and HfO₂'s on silicon 0.9 to 2.3 eV too high. Nine of the alloy channels weren't compared, SiGe among them. The channel's gap, which the barrier for electrons subtracts, is unchecked, as are the density, the permittivity and the bonds.", "properties": {}}, "known_limit": "Where our DFT code holds a lanthanide's 4f shell in the core, it uses pslibrary's PAW files with an added f projector. That projector was set by agreement with VASP, so a repeat in VASP isn't wholly independent.", "caveats": ["The potential feels no long-range field, and it sets where the ions near the interface end up, and so the interface's dipole. Melting eight pairs again in r²SCAN moved their mean barriers by up to 0.7 eV, and the standard errors leave that out.", "A stack has a gap if r²SCAN gives it over 0.3 eV at its one k-point. The others are averaged in, and the mean is unsound if they are the majority.", "The learned potential treated Pr as La. DFT has Pr with its 4f shell in the core, so the edges leave out any 4f levels.", "By our own rule, a cell is partly crystallised if its cations' strongest Bragg peak is over half a perfect crystal's. Glassy ones have 0.15 to 0.4 of it, and some lie between.", "The hybrid's gaps of these glasses can miss those of real films by about 2 eV either way. Silica's is 9.9 eV against a measured 8.9 (Afanas'ev and Stesmans, 2000)."], "this_stack": {"electron_barrier_ev": 2.83, "hole_barrier_ev": 1.493, "r2scan_gap_at_one_k_point_ev": 1.33}, "mean_of_all_stacks": {"electron_barrier_ev": 2.492, "hole_barrier_ev": 1.83, "percent_with_a_gap": 100.0}, "partly_crystallised": false, "strongest_bragg_peak_of_the_cations": 0.254, "mean_atom_of_the_channel_faces": {"bonds_to_insulator_anions": 1.938, "bonds_to_insulator_cations": 0.0, "bonds_along_the_face": 0.0, "share_with_under_four_bonds": 0.062}, "largest_force_left_ev_angstrom": 0.352, "quench_ps": 13.8, "structure_from_learned_potential": {"lattice_angstrom": [[11.782, 0.0, 0.0], [0.0, 11.782, 0.0], [0.0, 0.0, 34.436]], "sites_fractional": [["Ga", 0.9814, 0.9862, 0.4283], ["In", 0.2812, 0.2725, 0.4326], ["Ga", 0.0299, 0.5112, 0.4254], ["In", 0.2323, 0.7398, 0.4226], ["Ga", 0.5155, 0.0173, 0.4246], ["In", 0.7355, 0.2363, 0.4346], ["Ga", 0.4635, 0.5002, 0.4359], ["In", 0.7756, 0.7704, 0.4288], ["As", 0.1233, 0.3645, 0.3864], ["As", 0.3857, 0.1315, 0.3857], ["As", 0.1108, 0.8822, 0.3845], ["As", 0.3821, 0.6247, 0.3837], ["As", 0.6098, 0.3837, 0.3947], ["As", 0.8829, 0.1315, 0.3877], ["As", 0.6151, 0.8684, 0.3868], ["As", 0.8911, 0.6256, 0.3864], ["Ga", 0.9995, 0.2478, 0.3422], ["In", 0.2516, 0.0037, 0.3419], ["Ga", 0.9989, 0.7497, 0.3414], ["In", 0.2488, 0.4977, 0.3414], ["Ga", 0.5054, 0.2576, 0.3439], ["In", 0.7502, 0.0012, 0.3432], ["Ga", 0.5001, 0.7481, 0.3416], ["In", 0.7468, 0.4989, 0.3453], ["As", 0.1151, 0.125, 0.2994], ["As", 0.385, 0.375, 0.2994], ["As", 0.1151, 0.625, 0.2994], ["As", 0.385, 0.875, 0.2994], ["As", 0.6151, 0.125, 0.2994], ["As", 0.885, 0.375, 0.2994], ["As", 0.6151, 0.625, 0.2994], ["As", 0.885, 0.875, 0.2994], ["Ga", 0.0, 0.0, 0.2566], ["In", 0.25, 0.25, 0.2566], ["Ga", 0.0, 0.5, 0.2566], ["In", 0.25, 0.75, 0.2566], ["Ga", 0.5, 0.0, 0.2566], ["In", 0.75, 0.25, 0.2566], ["Ga", 0.5, 0.5, 0.2566], ["In", 0.75, 0.75, 0.2566], ["As", 0.1151, 0.375, 0.2138], ["As", 0.385, 0.125, 0.2138], ["As", 0.1151, 0.875, 0.2138], ["As", 0.385, 0.625, 0.2138], ["As", 0.6151, 0.375, 0.2138], ["As", 0.885, 0.125, 0.2138], ["As", 0.6151, 0.875, 0.2138], ["As", 0.885, 0.625, 0.2138], ["Ga", 0.0, 0.25, 0.1711], ["In", 0.25, 0.0, 0.1711], ["Ga", 0.0, 0.75, 0.1711], ["In", 0.25, 0.5, 0.1711], ["Ga", 0.5, 0.25, 0.1711], ["In", 0.75, 0.0, 0.1711], ["Ga", 0.5, 0.75, 0.1711], ["In", 0.75, 0.5, 0.1711], ["As", 0.1151, 0.125, 0.1283], ["As", 0.385, 0.375, 0.1283], ["As", 0.1151, 0.625, 0.1283], ["As", 0.385, 0.875, 0.1283], ["As", 0.6151, 0.125, 0.1283], ["As", 0.885, 0.375, 0.1283], ["As", 0.6151, 0.625, 0.1283], ["As", 0.885, 0.875, 0.1283], ["Ga", 0.0029, 0.9982, 0.0836], ["In", 0.2461, 0.2535, 0.0838], ["Ga", 0.0014, 0.4961, 0.0846], ["In", 0.2492, 0.7501, 0.0828], ["Ga", 0.4932, 0.0076, 0.0879], ["In", 0.7544, 0.2466, 0.0856], ["Ga", 0.4942, 0.5061, 0.0858], ["In", 0.7528, 0.7468, 0.0849], ["As", 0.1171, 0.3796, 0.0397], ["As", 0.3897, 0.1323, 0.0417], ["As", 0.1252, 0.885, 0.0373], ["As", 0.3739, 0.6107, 0.04], ["As", 0.6177, 0.3806, 0.0456], ["As", 0.8835, 0.1193, 0.0406], ["As", 0.6087, 0.8812, 0.0487], ["As", 0.8837, 0.6173, 0.0401], ["Ga", 0.9991, 0.2513, 0.9997], ["In", 0.2972, 0.9874, 0.9939], ["Ga", 0.0212, 0.7319, 0.002], ["In", 0.231, 0.5019, 0.984], ["Ga", 0.5191, 0.256, 0.0004], ["In", 0.7073, 0.0256, 0.0043], ["Ga", 0.4871, 0.7605, 0.0094], ["In", 0.7751, 0.4554, 0.9994], ["O", 0.8886, 0.8851, 0.4541], ["Pr", 0.3202, 0.2173, 0.7979], ["Pr", 0.1208, 0.1279, 0.5836], ["Pr", 0.8579, 0.9305, 0.8375], ["O", 0.3577, 0.503, 0.5509], ["O", 0.9943, 0.4273, 0.7965], ["O", 0.9073, 0.2562, 0.7181], ["O", 0.761, 0.8224, 0.8801], ["Pr", 0.9546, 0.6029, 0.8274], ["Pr", 0.2569, 0.6003, 0.5041], ["O", 0.2365, 0.2033, 0.4866], ["O", 0.0467, 0.0454, 0.4734], ["O", 0.5835, 0.2877, 0.5223], ["O", 0.0282, 0.6117, 0.6262], ["O", 0.113, 0.5469, 0.8839], ["Pr", 0.1901, 0.5866, 0.6716], ["O", 0.4096, 0.0975, 0.7417], ["O", 0.1197, 0.6323, 0.7885], ["O", 0.3896, 0.8433, 0.9783], ["O", 0.8176, 0.0521, 0.669], ["O", 0.9789, 0.9076, 0.7774], ["O", 0.1144, 0.3025, 0.8751], ["O", 0.3668, 0.4963, 0.6489], ["O", 0.88, 0.562, 0.895], ["Pr", 0.3935, 0.3161, 0.5329], ["O", 0.8777, 0.4011, 0.6159], ["Pr", 0.5107, 0.9602, 0.7892], ["O", 0.4515, 0.3428, 0.7399], ["O", 0.3222, 0.8773, 0.7851], ["Hf", 0.7344, 0.472, 0.8916], ["O", 0.954, 0.8292, 0.6486], ["O", 0.8578, 0.1324, 0.8049], ["Pr", 0.0219, 0.2391, 0.8175], ["O", 0.1621, 0.97, 0.6287], ["Pr", 0.6095, 0.7302, 0.8471], ["O", 0.5302, 0.8352, 0.7315], ["Pr", 0.3656, 0.7213, 0.7478], ["O", 0.6213, 0.4167, 0.8515], ["O", 0.6261, 0.9421, 0.6182], ["O", 0.9445, 0.7793, 0.9581], ["O", 0.158, 0.2852, 0.7639], ["O", 0.5235, 0.1707, 0.8032], ["O", 0.3213, 0.045, 0.9363], ["O", 0.0922, 0.6149, 0.5414], ["O", 0.3801, 0.6156, 0.9035], ["O", 0.5712, 0.5623, 0.7301], ["Pr", 0.6364, 0.9444, 0.6858], ["Pr", 0.3563, 0.9075, 0.5895], ["O", 0.2717, 0.2074, 0.6593], ["O", 0.047, 0.1992, 0.9516], ["O", 0.9646, 0.9962, 0.5851], ["Pr", 0.482, 0.1698, 0.9122], ["O", 0.9697, 0.4457, 0.469], ["O", 0.488, 0.8834, 0.8613], ["O", 0.4917, 0.6585, 0.7984], ["O", 0.0095, 0.1747, 0.6391], ["Hf", 0.1616, 0.4783, 0.7675], ["Pr", 0.2789, 0.4467, 0.874], ["Pr", 0.6932, 0.8093, 0.5811], ["O", 0.5022, 0.7738, 0.5554], ["O", 0.6572, 0.0621, 0.7426], ["O", 0.4338, 0.0871, 0.5586], ["O", 0.4601, 0.3239, 0.9564], ["Pr", 0.0021, 0.4038, 0.9166], ["Pr", 0.8633, 0.0561, 0.7405], ["O", 0.6721, 0.3258, 0.7644], ["Pr", 0.7556, 0.7713, 0.9408], ["Pr", 0.0687, 0.78, 0.5926], ["Pr", 0.8273, 0.5775, 0.6453], ["Pr", 0.0142, 0.2541, 0.4822], ["Hf", 0.2999, 0.3409, 0.6269], ["O", 0.6478, 0.6438, 0.6198], ["O", 0.765, 0.9686, 0.9519], ["O", 0.7422, 0.4313, 0.6813], ["Hf", 0.5506, 0.1998, 0.7394], ["O", 0.4112, 0.9803, 0.6487], ["O", 0.7729, 0.594, 0.7989], ["O", 0.641, 0.6162, 0.9013], ["O", 0.8602, 0.6277, 0.7131], ["O", 0.7041, 0.9421, 0.5287], ["O", 0.9918, 0.2618, 0.5457], ["Pr", 0.7709, 0.3266, 0.5485], ["O", 0.6638, 0.1456, 0.8861], ["O", 0.4697, 0.6022, 0.4755], ["O", 0.9982, 0.7868, 0.8506], ["O", 0.2968, 0.4274, 0.8083], ["O", 0.2869, 0.7251, 0.6062], ["O", 0.9592, 0.0666, 0.8815], ["Pr", 0.2576, 0.9893, 0.6876], ["Pr", 0.6967, 0.7152, 0.7499], ["Pr", 0.1565, 0.112, 0.8984], ["O", 0.1967, 0.8744, 0.8855], ["O", 0.5868, 0.6936, 0.9754], ["O", 0.3583, 0.4071, 0.4613], ["Pr", 0.2501, 0.9931, 0.4864], ["O", 0.3513, 0.2492, 0.8717], ["O", 0.456, 0.971, 0.4726], ["Pr", 0.095, 0.2767, 0.695], ["O", 0.1482, 0.41, 0.6432], ["O", 0.7945, 0.8649, 0.718], ["O", 0.5907, 0.2212, 0.6815], ["O", 0.6884, 0.8608, 0.802], ["Pr", 0.8942, 0.9618, 0.5216], ["O", 0.7055, 0.2051, 0.5955], ["O", 0.6253, 0.1056, 0.4464], ["O", 0.6902, 0.4399, 0.946], ["O", 0.2255, 0.3038, 0.5766], ["O", 0.8424, 0.329, 0.8821], ["O", 0.1233, 0.6441, 0.9747], ["O", 0.4562, 0.3197, 0.6035], ["O", 0.8581, 0.5048, 0.5468], ["Pr", 0.6975, 0.239, 0.8279], ["Pr", 0.5201, 0.4677, 0.7881], ["Pr", 0.5049, 0.5361, 0.9469], ["O", 0.2036, 0.785, 0.7033], ["Pr", 0.5304, 0.1404, 0.6181], ["O", 0.9008, 0.7852, 0.5505], ["Pr", 0.9905, 0.794, 0.7166], ["O", 0.2018, 0.9598, 0.5466], ["O", 0.7211, 0.7102, 0.4818], ["O", 0.2898, 0.7865, 0.4788], ["Pr", 0.5891, 0.0913, 0.5138], ["Pr", 0.844, 0.4392, 0.7421], ["O", 0.1726, 0.0952, 0.8268], ["O", 0.1307, 0.6122, 0.4484], ["Pr", 0.0741, 0.7272, 0.91], ["O", 0.8155, 0.2154, 0.4888], ["Hf", 0.9673, 0.002, 0.6468], ["Pr", 0.1504, 0.8917, 0.8152], ["Pr", 0.8267, 0.1397, 0.9233], ["Pr", 0.8064, 0.2528, 0.6531], ["Pr", 0.5393, 0.4322, 0.6851], ["Pr", 0.0415, 0.4468, 0.5828], ["O", 0.8922, 0.3464, 0.9757], ["O", 0.0411, 0.0035, 0.7011], ["O", 0.2814, 0.5452, 0.7322], ["O", 0.6142, 0.1523, 0.9765], ["Pr", 0.5323, 0.7751, 0.4882], ["Pr", 0.4465, 0.6088, 0.5962], ["Pr", 0.9124, 0.6277, 0.5053], ["Pr", 0.3716, 0.8278, 0.9076], ["O", 0.0664, 0.4683, 0.7177]]}, "structure_after_r2scan": {"lattice_angstrom": [[11.782, 0.0, 0.0], [0.0, 11.782, 0.0], [0.0, 0.0, 34.436]], "sites_fractional": [["Ga", 0.9931, 0.9888, 0.4278], ["In", 0.288, 0.2715, 0.4329], ["Ga", 0.0393, 0.5019, 0.4243], ["In", 0.2298, 0.7432, 0.4248], ["Ga", 0.5221, 0.0083, 0.4258], ["In", 0.7395, 0.2313, 0.4383], ["Ga", 0.4665, 0.5056, 0.4352], ["In", 0.7872, 0.7666, 0.4265], ["As", 0.1319, 0.3594, 0.3845], ["As", 0.3924, 0.1277, 0.3868], ["As", 0.1128, 0.8798, 0.3828], ["As", 0.3805, 0.6298, 0.3837], ["As", 0.6138, 0.3803, 0.3958], ["As", 0.8869, 0.1342, 0.3882], ["As", 0.6213, 0.8647, 0.386], ["As", 0.9001, 0.6205, 0.385], ["Ga", 0.0003, 0.2484, 0.3425], ["In", 0.2542, 0.0055, 0.3429], ["Ga", 0.0004, 0.7497, 0.341], ["In", 0.2517, 0.5006, 0.3418], ["Ga", 0.5077, 0.2572, 0.345], ["In", 0.753, 0.0033, 0.3446], ["Ga", 0.5004, 0.7486, 0.342], ["In", 0.7475, 0.498, 0.3464], ["As", 0.1151, 0.125, 0.2994], ["As", 0.385, 0.375, 0.2994], ["As", 0.1151, 0.625, 0.2994], ["As", 0.385, 0.875, 0.2994], ["As", 0.6151, 0.125, 0.2994], ["As", 0.885, 0.375, 0.2994], ["As", 0.6151, 0.625, 0.2994], ["As", 0.885, 0.875, 0.2994], ["Ga", 0.0, 0.0, 0.2566], ["In", 0.25, 0.25, 0.2566], ["Ga", 0.0, 0.5, 0.2566], ["In", 0.25, 0.75, 0.2566], ["Ga", 0.5, 0.0, 0.2566], ["In", 0.75, 0.25, 0.2566], ["Ga", 0.5, 0.5, 0.2566], ["In", 0.75, 0.75, 0.2566], ["As", 0.1151, 0.375, 0.2138], ["As", 0.385, 0.125, 0.2138], ["As", 0.1151, 0.875, 0.2138], ["As", 0.385, 0.625, 0.2138], ["As", 0.6151, 0.375, 0.2138], ["As", 0.885, 0.125, 0.2138], ["As", 0.6151, 0.875, 0.2138], ["As", 0.885, 0.625, 0.2138], ["Ga", 0.0, 0.25, 0.1711], ["In", 0.25, 0.0, 0.1711], ["Ga", 0.0, 0.75, 0.1711], ["In", 0.25, 0.5, 0.1711], ["Ga", 0.5, 0.25, 0.1711], ["In", 0.75, 0.0, 0.1711], ["Ga", 0.5, 0.75, 0.1711], ["In", 0.75, 0.5, 0.1711], ["As", 0.1151, 0.125, 0.1283], ["As", 0.385, 0.375, 0.1283], ["As", 0.1151, 0.625, 0.1283], ["As", 0.385, 0.875, 0.1283], ["As", 0.6151, 0.125, 0.1283], ["As", 0.885, 0.375, 0.1283], ["As", 0.6151, 0.625, 0.1283], ["As", 0.885, 0.875, 0.1283], ["Ga", 0.0016, 0.9994, 0.0821], ["In", 0.2504, 0.2486, 0.0842], ["Ga", 0.9972, 0.4982, 0.0843], ["In", 0.2427, 0.759, 0.0837], ["Ga", 0.4933, 0.0073, 0.0871], ["In", 0.753, 0.2476, 0.0851], ["Ga", 0.5, 0.4999, 0.0867], ["In", 0.7536, 0.7469, 0.0848], ["As", 0.1107, 0.3656, 0.0395], ["As", 0.3878, 0.1289, 0.0403], ["As", 0.1215, 0.8846, 0.0342], ["As", 0.3861, 0.6238, 0.0434], ["As", 0.6158, 0.3787, 0.044], ["As", 0.8785, 0.1213, 0.0386], ["As", 0.6112, 0.8827, 0.0482], ["As", 0.8803, 0.6172, 0.0391], ["Ga", 0.9851, 0.2497, 0.9938], ["In", 0.2981, 0.9852, 0.9903], ["Ga", 0.0146, 0.7301, 0.9991], ["In", 0.2197, 0.5308, 0.0061], ["Ga", 0.5116, 0.2574, 0.9986], ["In", 0.7004, 0.0286, 0.0016], ["Ga", 0.4954, 0.7676, 0.006], ["In", 0.7669, 0.4611, 0.9963], ["O", 0.8908, 0.8907, 0.4499], ["Pr", 0.304, 0.2076, 0.7933], ["Pr", 0.1172, 0.1189, 0.5902], ["Pr", 0.8487, 0.9166, 0.8322], ["O", 0.3785, 0.5018, 0.5465], ["O", 0.9702, 0.4122, 0.796], ["O", 0.8905, 0.2392, 0.717], ["O", 0.7508, 0.8141, 0.8774], ["Pr", 0.9351, 0.5915, 0.8245], ["Pr", 0.267, 0.6028, 0.504], ["O", 0.2444, 0.2053, 0.4869], ["O", 0.0594, 0.0411, 0.4735], ["O", 0.5912, 0.2793, 0.5193], ["O", 0.0321, 0.6141, 0.626], ["O", 0.0923, 0.5341, 0.8804], ["Pr", 0.2052, 0.5962, 0.6627], ["O", 0.3858, 0.0881, 0.7409], ["O", 0.0936, 0.6218, 0.7821], ["O", 0.3947, 0.8436, 0.9749], ["O", 0.7904, 0.0415, 0.6666], ["O", 0.9651, 0.8884, 0.7754], ["O", 0.0978, 0.2901, 0.869], ["O", 0.3756, 0.4817, 0.6459], ["O", 0.8565, 0.5451, 0.8888], ["Pr", 0.3976, 0.312, 0.5315], ["O", 0.8745, 0.3899, 0.6159], ["Pr", 0.4926, 0.9449, 0.7866], ["O", 0.4303, 0.3287, 0.7403], ["O", 0.3049, 0.8618, 0.7804], ["Hf", 0.7125, 0.4572, 0.8886], ["O", 0.9034, 0.8188, 0.6365], ["O", 0.8381, 0.1155, 0.8022], ["Pr", 0.006, 0.2219, 0.8114], ["O", 0.1239, 0.9507, 0.6326], ["Pr", 0.6058, 0.7183, 0.8426], ["O", 0.513, 0.819, 0.7293], ["Pr", 0.3586, 0.6989, 0.7479], ["O", 0.6002, 0.3975, 0.8493], ["O", 0.5969, 0.934, 0.6139], ["O", 0.9416, 0.7624, 0.9539], ["O", 0.1403, 0.2726, 0.7594], ["O", 0.5069, 0.154, 0.8013], ["O", 0.3163, 0.0394, 0.9328], ["O", 0.1022, 0.6013, 0.5404], ["O", 0.3469, 0.6035, 0.9093], ["O", 0.5428, 0.5601, 0.731], ["Pr", 0.6134, 0.9331, 0.6842], ["Pr", 0.3854, 0.8868, 0.5918], ["O", 0.2419, 0.1885, 0.6497], ["O", 0.0212, 0.1947, 0.9455], ["O", 0.954, 0.9928, 0.5819], ["Pr", 0.4698, 0.1673, 0.9115], ["O", 0.977, 0.4316, 0.4662], ["O", 0.4761, 0.8661, 0.8562], ["O", 0.4643, 0.6426, 0.8018], ["O", 0.987, 0.1617, 0.64], ["Hf", 0.1394, 0.4695, 0.762], ["Pr", 0.2582, 0.4308, 0.8691], ["Pr", 0.7241, 0.8143, 0.5875], ["O", 0.5139, 0.7595, 0.5565], ["O", 0.6342, 0.0477, 0.7398], ["O", 0.4255, 0.0741, 0.5502], ["O", 0.4446, 0.3292, 0.9566], ["Pr", 0.9779, 0.3903, 0.9092], ["Pr", 0.8412, 0.0381, 0.7368], ["O", 0.6519, 0.314, 0.7621], ["Pr", 0.7506, 0.7642, 0.9376], ["Pr", 0.0624, 0.7872, 0.5903], ["Pr", 0.8297, 0.567, 0.6459], ["Pr", 0.0271, 0.2459, 0.486], ["Hf", 0.2909, 0.331, 0.6246], ["O", 0.6651, 0.6427, 0.6166], ["O", 0.7577, 0.9579, 0.9517], ["O", 0.7261, 0.4224, 0.68], ["Hf", 0.531, 0.1866, 0.7384], ["O", 0.4002, 0.9747, 0.651], ["O", 0.7467, 0.5916, 0.8004], ["O", 0.6184, 0.6025, 0.8985], ["O", 0.8453, 0.6176, 0.7139], ["O", 0.7062, 0.9221, 0.5272], ["O", 0.9927, 0.2527, 0.5486], ["Pr", 0.7822, 0.3121, 0.5493], ["O", 0.6446, 0.1277, 0.8837], ["O", 0.4725, 0.6169, 0.471], ["O", 0.9901, 0.772, 0.8488], ["O", 0.2817, 0.4176, 0.805], ["O", 0.3115, 0.7102, 0.612], ["O", 0.9525, 0.0521, 0.875], ["Pr", 0.2384, 0.9666, 0.6879], ["Pr", 0.6827, 0.7048, 0.7467], ["Pr", 0.1519, 0.1062, 0.8919], ["O", 0.1917, 0.8638, 0.8826], ["O", 0.5894, 0.6877, 0.9744], ["O", 0.3633, 0.4098, 0.46], ["Pr", 0.2738, 0.9941, 0.4979], ["O", 0.3285, 0.236, 0.8716], ["O", 0.4702, 0.9552, 0.4735], ["Pr", 0.0767, 0.272, 0.6918], ["O", 0.1475, 0.4086, 0.6433], ["O", 0.7772, 0.8515, 0.7142], ["O", 0.5701, 0.2105, 0.6798], ["O", 0.677, 0.851, 0.7976], ["Pr", 0.8963, 0.9589, 0.5177], ["O", 0.6965, 0.1913, 0.5939], ["O", 0.6275, 0.1016, 0.4473], ["O", 0.6782, 0.4302, 0.9446], ["O", 0.2175, 0.306, 0.574], ["O", 0.8175, 0.3106, 0.8804], ["O", 0.1253, 0.6398, 0.9747], ["O", 0.4452, 0.303, 0.5994], ["O", 0.866, 0.4907, 0.5452], ["Pr", 0.6798, 0.2217, 0.8251], ["Pr", 0.5043, 0.4545, 0.7882], ["Pr", 0.4957, 0.5334, 0.9457], ["O", 0.1877, 0.7741, 0.7003], ["Pr", 0.5227, 0.1331, 0.6175], ["O", 0.9144, 0.7808, 0.5444], ["Pr", 0.9779, 0.7773, 0.7174], ["O", 0.21, 0.9426, 0.5561], ["O", 0.743, 0.6968, 0.4786], ["O", 0.2729, 0.795, 0.4804], ["Pr", 0.5957, 0.0831, 0.5155], ["Pr", 0.8317, 0.4233, 0.7404], ["O", 0.1612, 0.0815, 0.8224], ["O", 0.1339, 0.6066, 0.4482], ["Pr", 0.0741, 0.7152, 0.9053], ["O", 0.8254, 0.1952, 0.4905], ["Hf", 0.9435, 0.9871, 0.6451], ["Pr", 0.1395, 0.8798, 0.8132], ["Pr", 0.8183, 0.1184, 0.9157], ["Pr", 0.7917, 0.2437, 0.6529], ["Pr", 0.5266, 0.4195, 0.6874], ["Pr", 0.0416, 0.4429, 0.583], ["O", 0.9016, 0.3707, 0.9751], ["O", 0.0085, 0.9762, 0.7], ["O", 0.2577, 0.5337, 0.7269], ["O", 0.5997, 0.1498, 0.974], ["Pr", 0.5649, 0.7734, 0.493], ["Pr", 0.468, 0.5954, 0.5954], ["Pr", 0.9256, 0.6154, 0.5041], ["Pr", 0.3651, 0.8171, 0.9048], ["O", 0.0316, 0.4502, 0.717]]}, "definitions": "The barrier for holes is the channel's valence edge less the insulator's, and that for electrons is the insulator's conduction edge less the channel's. By our own rule, the glass's valence edge passes over one filled level for every 20 anions, which in oxides usually puts it 0.2 to 0.7 eV under the highest, and with nitrogen can put it further. Its conduction edge passes over up to as many empty levels that are spread over fewer than ten atoms.", "run_times": ["r²SCAN and HSE06 on the channel's crystal in our DFT code (8 atoms): 279 s on 16 vCPUs (AMD EPYC).", "melt, quench and vibrations of the glass with PET-MAD, 6 runs (97 atoms): 2,466 to 2,612 s each on 4 vCPUs (AMD EPYC).", "r²SCAN relaxation of the glass in our DFT code, 6 runs (97 atoms): 261 to 1,078 s each on 16 vCPUs (AMD EPYC, Intel Xeon).", "levels of the glass in our DFT code, once with HSE06 and twice with dielectric-dependent PBE0, 6 runs (97 atoms): 232 to 570 s each on 16 vCPUs (AMD EPYC, Intel Xeon).", "melt and quench of the insulator on the channel with PET-MAD, 10 runs (230 atoms): 628 to 1,775 s each on 16 vCPUs (AMD EPYC, Intel Xeon).", "r²SCAN relaxation of the stack in our DFT code, 10 runs (230 atoms): 394 to 1,621 s each on 16 vCPUs (AMD EPYC, Intel Xeon)."]}